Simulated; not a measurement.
{"step": "MoO2(acac)2* + O* → MoO2(CH3C(O)CHC(CH2)O)(acac)* + OH*", "abbreviations": {"acac": "acetylacetonate, C5H7O2"}, "face": "Mo(111)", "about": "Part of a network of reactions for the thermal atomic layer deposition of Mo on itself. The slab was cut from the crystal at rev-vdW-DF2's lattice (a = 3.149 Å), and is 9.7 Å thick, with its lowest 50% of atoms held. In rev-vdW-DF2 its surface energy is 8% above that of the lowest face that was tried, (110). In rev-vdW-DF2's tests of this slab with Cl, CO and an adatom, a finer k-mesh than the energies' moved an energy of adsorption by up to 0.03 eV (1.5%), a wider cell (where the site was the same) by 0.010 eV (0.6%), and more held layers by 0.06 eV (3.7%), where the percentages are of those energies' mean size.", "method": "Plane-wave PAW DFT in our DFT code. rev-vdW-DF2 made the structures and vibrations, from starts that learned potentials proposed, and r²SCAN+rVV10, optB88-vdW and RPBE are single points on those structures. optB88-vdW is close kin to rev-vdW-DF2, so their agreement shows little, and RPBE has no dispersion, so it binds large fragments too weakly. A star marks what is adsorbed. Each fragment is alone in its cell on a clean face, where a film that grows is crowded and rough. Energies are electronic, with no zero-point energy unless they say so. The slab is Mo108, with its lowest 54 atoms held, in a cell of 1.55 nm² by 30 Å, with a dipole correction. Its k-mesh is 2×2 shifted for structures and 2×2 shifted for energies, which are extrapolated from a Gaussian smearing of 0.2 eV. Each energy had a search for lower electronic states. rev-vdW-DF2's also tested for a magnet, and the other methods have spin only where it found one. Wavenumbers are with the slab held still, so by the reduced mass the stretch of a bond to one of its atoms is too low, by up to about half where that atom is much the lighter. Reactants and products are each at their lowest found, and apart, from runs that aren't among those timed here. For a metal complex that any cycle doses, a whole silane, H2, O2, O3 and N2O, that is only among the forms in which it lands from the gas. Atoms count as bonded within 1.22 times the sum of their covalent radii plus 0.1 Å, and hollows of different stacking aren't told apart.", "search": "The learned potential PET-MAD began 18 scans and 40 guesses with the bonds half made, and refined the lowest, which it also tried at 24 other places. Another learned potential climbed from 32 copies of the lowest tops. DFT tried 1 of the lowest paths, and a lower one may exist. Moves between sites and conformers are taken to be faster than the step. One calculator jumped between all these structures, which is the likely cause of any warning on its trajectory's energy.", "known_errors": ["Against 15 barriers of small molecules on Ru, Rh, Ir and NiAl, derived from measurements (three are those of functionals that match molecular beams, one of them RPBE), the mean absolute error was 0.41 eV (46% of the mean size) in rev-vdW-DF2, 0.50 (55%) in r²SCAN+rVV10, 0.35 (39%) in optB88-vdW and 0.16 (18%) in RPBE. On average rev-vdW-DF2 put the 7 from the gas 0.56 eV (77%) too low, the 5 splittings on the surface 0.29 eV (31%) too low and the 3 recombinations 0.28 eV (22%) too high. In rev-vdW-DF2, 29 differences between them of over 0.2 eV (0.87 on average) were 58% off, and 86% had the right sign. So rev-vdW-DF2 missed our pass mark (0.2 eV and 25%, with differences under 50% off and 85% right in sign). RPBE met it. Trends between faces are barely tested. No measured case had a halogen, a precursor or a large ligand, or was on Mo or a silicide.", "In all 26 whole reactions that were checked against tabulated enthalpies (of metal halides, carbonyls and RuO₄), all four methods put the way from the gaseous precursor to the film too far uphill, by a mean 1.6 to 1.9 eV a molecule (47% to 57% of the mean size). Their spread doesn't show this error, and how it's shared among the steps is unknown.", "A random 162 steps were searched again on PET-MAD alone, about three times as hard and from another seed. In rev-vdW-DF2 its top was over 0.1 eV lower (about 14% of a typical barrier) in 24, and that much higher in 11. Only 10 of the lower ones were converged saddles that lead to the products, and those were at most 0.5 eV lower.", "As a test of the program alone, VASP made r²SCAN+rVV10 single points on the same structures for 1099 steps of smaller fragments without spin. Its barriers differed from our DFT code's by a mean 0.004 eV (0.6% of their mean size), and by at most 0.03."], "outcome": "The top is a saddle that was converged on DFT's forces, with a negative curvature along its mode. DFT relaxations from its two sides gave the structures before and after it. Those could stop at 0.05 eV/Å, so either may be a shelf and no true minimum.", "top_above_the_reactants_eV": {"rev-vdW-DF2": 0.81, "r²SCAN+rVV10": 0.79, "optB88-vdW": 0.87, "RPBE": 0.79, "range": "0.08 eV, 10% of their mean size (0.08 eV without RPBE)"}, "reaction_energy_eV": {"rev-vdW-DF2": -0.65, "r²SCAN+rVV10": -0.78, "optB88-vdW": -0.48, "RPBE": -0.13, "range": "0.65 eV, 127% of their mean size (0.30 eV without RPBE)", "signs": "agree"}, "rates": {"about": "By transition-state theory, at kT/h over the highest in free energy of the top and the two sides, with no tunnelling, diffusion or count of equivalent paths. Where two fragments meet, a constant is per site, and is to be multiplied by both coverages. The adsorbate's atoms vibrate harmonically on a rigid slab, with imaginary modes and those under 50 cm⁻¹ raised to that, which understates the entropy of what is loosely bound.", "°C": [200, 300, 400], "forward": {"rev-vdW-DF2_zero_point_change_to_the_top_eV": -0.15, "rev-vdW-DF2_prefactor_over_the_top_at_300_°C_per_s": "3.9e+12", "log10_rate_constant_per_s": {"rev-vdW-DF2": [5.4, 6.7, 7.6], "r²SCAN+rVV10": [5.7, 6.9, 7.8], "optB88-vdW": [4.9, 6.3, 7.2], "RPBE": [5.6, 6.9, 7.8], "range": [0.8, 0.6, 0.6], "range_without_RPBE": [0.8, 0.6, 0.6]}}, "backward": {"rev-vdW-DF2_zero_point_change_to_the_top_eV": -0.08, "rev-vdW-DF2_prefactor_over_the_top_at_300_°C_per_s": "3.9e+13", "log10_rate_constant_per_s": {"rev-vdW-DF2": [-1.1, 1.4, 3.3], "r²SCAN+rVV10": [-2.2, 0.5, 2.5], "optB88-vdW": [0.1, 2.5, 4.1], "RPBE": [4.6, 6.2, 7.3], "range": [6.8, 5.7, 4.8], "range_without_RPBE": [2.3, 2.0, 1.6]}}}, "in_rev-vdW-DF2": {"apart": {"MoO2(acac)2*": "Mo to 6 Mo; C to 1 Mo (×5); H to 1 Mo (×3); O to 2 Mo (×3); O to 1 Mo (×2)", "O*": "O to 4 Mo", "MoO2(CH3C(O)CHC(CH2)O)(acac)*": "Mo to 7 Mo; C to 2 Mo (×2); C to 1 Mo (×6); O to 1 Mo (×3); H to 1 Mo; O to 2 Mo (×3)", "OH*": "O to 2 Mo"}, "along_the_path": {"before": {"eV_against_the_top_on_the_structures_mesh": -0.67, "parting_C25–H26_Å": 1.12, "forming_H26–O32_Å": 2.41, "bonded": "Mo to 6 Mo; C to 1 Mo (×5); H to 1 Mo (×2); O to 2 Mo (×5); O to 1 Mo"}, "top": {"eV_against_the_top_on_the_structures_mesh": 0.0, "parting_C25–H26_Å": 1.42, "forming_H26–O32_Å": 1.27, "bonded": "Mo to 7 Mo; C to 1 Mo (×5); H to 1 Mo (×3); O to 2 Mo (×5); O to 1 Mo"}, "after": {"eV_against_the_top_on_the_structures_mesh": -0.87, "parting_C25–H26_Å": 3.34, "forming_H26–O32_Å": 0.98, "bonded": "Mo to 7 Mo; C to 1 Mo (×5); H to 1 Mo (×2); O to 2 Mo (×5); O to 1 Mo"}}, "at_the_top": {"bonds_to_the_slab_Å": {"Mo1–Mo(s)": [2.73, 2.84, 2.93, 2.96, 3.09, 3.11, 3.43], "C2–Mo(s)": [2.53], "H5–Mo(s)": [2.1], "C6–Mo(s)": [2.32], "O7–Mo(s)": [2.11, 2.15], "C10–Mo(s)": [2.33], "C11–Mo(s)": [2.59], "H13–Mo(s)": [2.12], "O15–Mo(s)": [2.12, 2.19], "C25–Mo(s)": [2.46], "H28–Mo(s)": [2.08], "O29–Mo(s)": [2.19, 2.32], "O30–Mo(s)": [1.86], "O31–Mo(s)": [2.03, 2.13], "O32–Mo(s)": [2.01, 2.1]}, "own_bonds_Å": {"C2–H5": 1.15, "C2–C6": 1.51, "C6–O7": 1.41, "C6–C8": 1.43, "C8–C10": 1.42, "C10–C11": 1.51, "C11–H13": 1.15, "Mo1–O15": 2.35, "C10–O15": 1.41, "C16–C20": 1.5, "Mo1–O21": 2.09, "C20–O21": 1.29, "C20–C22": 1.4, "C22–C24": 1.4, "C24–C25": 1.47, "C25–H28": 1.14, "Mo1–O29": 2.35, "C24–O29": 1.34, "Mo1–O30": 1.96, "Mo1–O31": 1.99}, "bader_charge_e": -4.08, "bader_charges_e": {"Mo1": 1.43, "C2": -0.04, "C6": 0.32, "O7": -1.11, "C8": -0.07, "C10": 0.3, "C11": -0.04, "O15": -1.13, "C16": 0.02, "C20": 0.75, "O21": -1.13, "C22": -0.03, "C24": 0.56, "C25": -0.29, "O29": -1.2, "O30": -0.96, "O31": -1.05, "O32": -1.11}, "work_function_eV": {"clean": 4.27, "with_it": 3.59}, "d_band_centre_of_the_bonded_atoms_when_clean_eV": -0.15, "largest_move_of_a_slab_atom_Å": 0.21, "wavenumbers_cm-1": "1474i 34 82 94 97 104 122 133 145 160 172 178 193 201 204 210 219 227 242 246 247 253 275 277 293 312 338 340 346 357 425 428 436 447 455 466 501 507 519 533 539 570 597 617 650 654 701 740 779 804 818 912 916 934 957 986 1002 1005 1010 1026 1047 1082 1138 1146 1220 1232 1256 1257 1277 1332 1334 1345 1346 1369 1376 1390 1396 1417 1448 1455 1487 1510 1513 2388 2456 2507 2945 2952 2964 2973 3006 3025 3030 3047 3075 3103", "structure_Å": "Mo1 0.00 0.00 1.28; C2 4.79 4.16 2.46; H3 4.50 4.97 3.14; H4 5.30 3.36 3.02; H5 5.65 4.56 1.81; C6 3.62 3.60 1.69; O7 3.81 2.27 1.29; C8 2.30 4.08 1.99; H9 2.27 5.02 2.54; C10 1.04 3.48 1.78; C11 -0.19 4.00 2.47; H12 0.05 4.67 3.32; H13 -0.92 4.60 1.81; H14 -0.83 3.17 2.81; O15 0.96 2.14 1.35; C16 0.28 -1.08 5.53; H17 0.51 -0.09 5.94; H18 0.74 -1.86 6.16; H19 -0.81 -1.20 5.55; C20 0.75 -1.15 4.10; O21 0.28 -0.22 3.34; C22 1.68 -2.14 3.71; H23 2.08 -2.77 4.50; C24 2.27 -2.24 2.45; C25 3.56 -2.90 2.22; H26 3.56 -4.17 1.57; H27 3.96 -3.29 3.17; H28 4.27 -2.04 1.99; O29 1.74 -1.57 1.41; O30 -1.56 1.02 1.90; O31 -1.05 -1.69 1.29; O32 3.68 -5.38 1.22; Mo(s) 0.15 -0.13 -1.56; Mo(s) 0.15 2.42 -0.67; Mo(s) 2.47 -1.40 -0.65; Mo(s) -2.03 -1.40 -0.58; Mo(s) -2.14 1.26 0.15; Mo(s) 0.22 -2.69 0.07; Mo(s) 2.41 1.20 0.13; Mo(s) 4.54 5.01 0.09; Mo(s) 4.67 2.40 -0.68; Mo(s) 0.32 4.96 0.13; Mo(s) 4.74 -2.70 0.07; Mo(s) 4.68 -5.26 -0.63; Mo(s) 2.41 -6.44 0.08"}}, "notes": ["Whatever has over nine atoms other than H is in a wider cell than the rest. Each energy is taken against its own cell's clean slab."], "run_times": ["a search for a fragment's poses with the learned potential PET-MAD (139 atoms): 2,664 s on 16 vCPUs (Intel Xeon).", "a search for a step's saddles with the learned potential PET-MAD (140 atoms): 4,789 s on 16 vCPUs (Intel Xeon).", "rev-vdW-DF2 search for a saddle and its ends in our DFT code, with the learned potential PET-MAD choosing the steps (140 atoms): 2,149 s on 16 vCPUs (AMD EPYC).", "rev-vdW-DF2 relaxation of a slab in our DFT code (108 atoms): 110 s on 16 vCPUs (AMD EPYC).", "rev-vdW-DF2 single point on a slab in our DFT code, with a search for lower electronic states, 3 runs (108 to 140 atoms): 114 to 1,089 s each on 16 vCPUs (AMD EPYC, Intel Xeon).", "r²SCAN+rVV10 single point on a slab in our DFT code, with a search for lower electronic states, 2 runs (108 to 140 atoms): 337 to 414 s each on 16 vCPUs (AMD EPYC).", "optB88-vdW single point on a slab in our DFT code, with a search for lower electronic states, 2 runs (108 to 140 atoms): 138 to 209 s each on 16 vCPUs (AMD EPYC, Intel Xeon).", "RPBE single point on a slab in our DFT code, with a search for lower electronic states, 2 runs (108 to 140 atoms): 93 to 148 s each on 16 vCPUs (AMD EPYC, Intel Xeon).", "searches for saddles and their ends with a learned potential, and not DFT (140 atoms): 32 s on one shared H100.", "rev-vdW-DF2 force constants of an adsorbate by finite differences in our DFT code, 6 runs (140 atoms): 1,566 to 4,028 s each on 16 vCPUs (AMD EPYC, Intel Xeon)."]}